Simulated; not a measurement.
{"formula": "K4PbO4", "space_group": "P-1", "property": "Seebeck coefficient against doping and temperature", "of": {"carriers": "electrons"}, "method": {"name": "Boltzmann equation at a constant relaxation time, on HSE06's bands with spin–orbit coupling, as our own script fitted them to its levels and r²SCAN's", "program": "The DFT code and BoltzTraP2 26.3.1", "known_error": "In our only tests with gaps over 1 eV in r²SCAN, on three oxides and TiCoSb, whose gaps reach 2.2 eV, it fell short of all 14 measured coefficients, typically by a third."}, "notes": ["BoltzTraP2 interpolated the bands from 131 k-points that symmetry leaves distinct, and misses further points near the edges by about 2 meV.", "Each mass is that of one parabolic band with as many electrons and the same conductivity or Seebeck coefficient.", "The values without an axis are for grains of all orientations side by side. In so low a symmetry the axes are the conductivity's principal ones, which are found anew at each doping and temperature.", "While one sign of carrier conducts, the coefficient depends on how the relaxation time changes with energy, and not on its length. The second set of values has scattering in proportion to the density of states, which in doped crystals missed measurements by more, nearly always falling short, and sometimes had the wrong sign.", "The highest power factor is sought among the dopings of 10¹⁷ to 10²¹ per cm³ that give the coefficient the carriers' own sign, and leave the Fermi level within 0.5 eV of the gap.", "Doping only moves the Fermi level in the static crystal's bands, which is crude at 10²¹ per cm³. Phonon drag and polarons are left out, and whether the crystal can be so doped or so heated isn't calculated.", "The remaining notes are on the crystal's structure and ground state.", "The gap in r²SCAN is typically 20 to 30% too narrow, by our tests."], "caution": "Some of these results are doubtful; see the notes after them.", "values": {"net_doping_per_cm3": [1e+18, 1e+19, 1e+20, 1e+21], "seebeck_coefficient_microvolt_per_K": {"300 K": [-416, -224, -75, null], "600 K": [-506, -311, -134, null], "900 K": [-560, -363, -177, null]}, "seebeck_coefficient_with_scattering_by_density_of_states_microvolt_per_K": {"300 K": [-364, -178, -46, null], "600 K": [-454, -260, -92, null], "900 K": [-506, -309, -128, null]}, "seebeck_coefficient_by_axis_microvolt_per_K": {"best conducting": {"300 K": [-416, -224, -75, null], "600 K": [-506, -311, -134, null], "900 K": [-560, -363, -177, null]}, "second": {"300 K": [-416, -224, -75, null], "600 K": [-507, -311, -135, null], "900 K": [-561, -364, -179, null]}, "third": {"300 K": [-415, -224, -75, null], "600 K": [-506, -310, -134, null], "900 K": [-559, -362, -176, null]}}, "conductivity_over_relaxation_time_1e18_per_ohm_m_s": {"300 K": [0.05, 0.5, 4.7, null], "600 K": [0.048, 0.47, 4.5, null], "900 K": [0.045, 0.45, 4.3, null]}, "conductivity_over_relaxation_time_by_axis_1e18_per_ohm_m_s": {"best conducting": {"300 K": [0.052, 0.52, 4.9, null], "600 K": [0.049, 0.49, 4.7, null], "900 K": [0.047, 0.47, 4.5, null]}, "second": {"300 K": [0.05, 0.5, 4.7, null], "600 K": [0.048, 0.47, 4.5, null], "900 K": [0.045, 0.45, 4.3, null]}, "third": {"300 K": [0.049, 0.48, 4.5, null], "600 K": [0.046, 0.46, 4.4, null], "900 K": [0.044, 0.44, 4.2, null]}}, "fermi_level_above_the_conduction_band_bottom_eV": {"300 K": [-0.06, 0.01, 0.13, null], "600 K": [-0.17, -0.05, 0.12, null], "900 K": [-0.31, -0.13, 0.09, null]}, "conductivity_mass_in_electron_masses": {"300 K": [0.56, 0.57, 0.6, null], "600 K": [0.59, 0.59, 0.62, null], "900 K": [0.62, 0.63, 0.65, null]}, "seebeck_mass_in_electron_masses": {"300 K": [0.55, 0.55, 0.56, null], "600 K": [0.55, 0.55, 0.56, null], "900 K": [0.56, 0.56, 0.56, null]}, "highest_power_factor_over_relaxation_time_1e10_W_per_m_K2_s": {"300 K": 3.0, "600 K": 8.2, "900 K": 14}, "doping_at_that_power_factor_per_cm3": {"300 K": 3e+19, "600 K": 1e+20, "900 K": 2e+20}, "seebeck_coefficient_at_that_power_factor_microvolt_per_K": {"300 K": -137, "600 K": -137, "900 K": -145}, "gap_of_these_bands_eV": 3.23}, "structure": {"cell": {"a": 6.586, "b": 6.578, "c": 9.886, "alpha": 71.59, "beta": 79.6, "gamma": 67.54}, "sites": [["K", "2i", 0.2282, 0.4565, 0.1109], ["K", "2i", 0.2446, 0.2593, 0.5224], ["K", "2i", 0.2537, 0.9126, 0.3249], ["K", "2i", 0.2728, 0.0136, 0.9379], ["Pb", "2i", 0.2824, 0.6529, 0.7449], ["O", "2i", 0.0256, 0.7978, 0.8825], ["O", "2i", 0.1321, 0.6587, 0.5762], ["O", "2i", 0.4766, 0.8581, 0.6941], ["O", "2i", 0.4779, 0.3312, 0.8609]], "relaxed_in": "r²SCAN", "starting_structure": "a measured one from the Crystallography Open Database"}, "ground_state": {"method": "r²SCAN", "program": "dft", "energy_above_hull_meV_per_atom": 0, "magnetic_order": "none"}, "notes_on_the_results": {"notes": ["The bands are r²SCAN's, corrected by a fit to HSE06's own levels at 49 k-points. Near the edges the fit misses a point that is left out of it by about 10 meV, on average.", "The bands have a gap of 3.23 eV, against a gap of 2.25 eV in r²SCAN with spin–orbit coupling.", "Within 0.3 eV of their bottom, the conduction bands have minima at Γ (one valley). Near the valence band's top the fit misses one of HSE06's own levels by 51 meV.", "A null Seebeck coefficient at one doping is where the Fermi level would lie over 0.5 eV beyond the gap, which wasn't calculated."]}, "run_times": {"this_property": ["r²SCAN+SOC single point with band energies, 5 runs (18 atoms, 24 k-points): from 10 s (bands at 7 k-points) to 66 s (bands at 62 k-points) on 16 vCPUs, summing to 2.8 min.", "Gaussian-process model of a hybrid's correction to the bands, 4 runs: 1 to 2 s each on 4 vCPUs (AMD EPYC), summing to 6 s.", "HSE06+SOC single point with band energies, 3 runs (18 atoms, 12 k-points, light settings): from 2.4 min (bands at 12 k-points) to 3.3 min (bands at 18 k-points) on 32 vCPUs (Intel Xeon), summing to 8.1 min.", "BoltzTraP2, band interpolation and Boltzmann transport (18 atoms, 18 bands, 131 irreducible k-points): 7 s on 4 vCPUs (AMD EPYC).", "BoltzTraP2, band interpolation and search for valleys (18 atoms, 18 bands, 131 irreducible k-points): 4 s on 4 vCPUs (AMD EPYC).", "Together these used 5.1 vCPU-hours."]}}